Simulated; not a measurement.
{"formula": "CsAgBrF", "space_group": "P6_3mc", "property": "orbital make-up of the electronic states", "method": {"name": "r²SCAN+rVV10, with Löwdin's projections of the states", "program": "our DFT code", "known_error": "In our tests on 61 crystals, our DFT code and VASP agreed within 0.05 eV on a centre and 1 point on a share nine times in ten, but another choice of orbitals often changes a share by 10 to 60% of itself, and typically moves a centre by 0.1 eV, or by 0.3 for an early metal's d and 0.7 for a metal's p."}, "notes": ["Our DFT code projects the states on free atoms' orbitals, made orthogonal by Löwdin's method, and our own script averages over energy, so counts and shares are approximate.", "A shell's centre is the mean energy of the middle 80% of its filled states, over all its element's atoms, and its marks are the means around their 10% and 90% points. Its count includes its share of the bonds, so a formally empty shell has one too.", "What a shell has below the lowest energy that is counted, as in the 2s bands of N, O and F, is left out, so its count can be short.", "Energies are from the valence-band top, and states are counted down to −12 eV, or −17 for Cs 5p. A shell may have gaps between its marks, so its centre is a mean and needn't be a level. Weight in a distant band can pull a mark far out, and the centre too.", "The shares of the highest filled and the lowest empty state are means over any states that are degenerate with them. Those within 0.3 eV can differ, since a flatter band nearby can outweigh that state.", "The empty d shell of Cs isn't projected on, so the other atoms' shares take in part of that weight.", "These states are calculated without spin–orbit coupling, which would split Br 4p and Cs 5p.", "The remaining notes are on the crystal's structure and ground state.", "r²SCAN+rVV10 puts Cu's and Ag's filled d levels too high, so such a compound's gap is typically 1 to 2 eV too narrow, and can close."], "caution": "Some of these results are doubtful; see the notes after them.", "values": {"filled_shells": {"Cs 5p": {"electrons_per_atom": 5.9, "centre_eV": -6.65, "lower_mark_eV": -6.9, "upper_mark_eV": -5.6}, "Ag 4d": {"electrons_per_atom": 9.9, "centre_eV": -1.88, "lower_mark_eV": -3.4, "upper_mark_eV": -0.6}, "Br 4p": {"electrons_per_atom": 5.6, "centre_eV": -2.46, "lower_mark_eV": -3.7, "upper_mark_eV": -0.5}, "F 2p": {"electrons_per_atom": 5.8, "centre_eV": -2.35, "lower_mark_eV": -3.8, "upper_mark_eV": -1.0}}, "shares_within_0.3_eV_of_the_valence_band_top_percent": {"Ag 4d": 49, "Br 4p": 45, "F 2p": 4, "the rest": 2}, "shares_within_0.3_eV_of_the_conduction_band_bottom_percent": {"Br 4p": 4, "F 2p": 2, "the rest": 94}, "shares_of_the_highest_filled_state_percent": {"Br 4p": 49, "Ag 4d": 48, "F 2p": 2, "the rest": 1}, "shares_of_the_lowest_empty_state_percent": {"F 2p": 2, "Br 4p": 2, "the rest": 97}}, "structure": {"cell": {"a": 4.55, "c": 13.113}, "sites": [["Cs", "2b", "1/3", "2/3", 0], ["Ag", "2a", 0, 0, 0.2416], ["Br", "2b", "1/3", "2/3", 0.2952], ["F", "2a", 0, 0, 0.0704]], "relaxed_in": "r²SCAN+rVV10", "starting_structure": "a calculated one from the Alexandria database"}, "ground_state": {"method": "r²SCAN+rVV10", "program": "our DFT code", "energy_above_hull_meV_per_atom": 44, "magnetic_order": "none"}, "notes_on_the_results": {"notes": ["The highest energy at which Cs 5p holds most of the states is −6.39 eV, and the next band begins 2.65 eV above that.", "The rest of the states lies in shells that aren't named, such as most elements' outer s, or in no orbital, as between the atoms. At the conduction-band bottom it is so large that the named shells are a poor description. Most metals' empty p shells aren't projected on, so their neighbours' counts and shares take in part of that weight."]}, "run_times": {"this_property": ["Our DFT code, r²SCAN+rVV10 single point with density of states (8 atoms, 147 k-points, 980-point k-mesh for the density of states): 28 s on 16 vCPUs (Intel Xeon)."]}}